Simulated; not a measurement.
{"formula": "K2B12F12", "space_group": "C2/c", "property": "effective masses", "method": {"name": "r²SCAN without spin–orbit coupling or phonons, as the bare bands' conductivity masses, averaged over each edge's carriers at 300 K", "program": "The DFT code and BoltzTraP2 26.3.1", "known_error": "We have no test on bands as narrow as its holes', whose masses depend strongly on the functional, and whose real carriers often hop as small polarons, while in our tests the electrons' masses of 12 semiconductors were 8% off HSE06's."}, "notes": ["A carrier's mass is the harmonic mean over directions.", "The distance to the next band is the least at one k-point, among the states within 0.1 eV of the edge.", "A density-of-states mass gives the effective density of states at 300 K, and can lie under the conductivity mass where a band isn't parabolic.", "Values are capped at 50 mₑ. A heavier mass is only rough, and the interpolation's noise can make it far too light.", "Coordinates of k are in the reciprocal axes of the conventional cell.", "The remaining notes are on the crystal's structure and ground state.", "The gap in r²SCAN is typically 20 to 30% too narrow, by our tests."], "caution": "Some of these results are doubtful; see the notes after them.", "values": {"electron_mass_mₑ": 0.75, "electron_masses_by_direction_mₑ": {"at 17° from the normal to the ab plane": 0.74, "at 17° from a": 0.76, "along b": 0.77}, "electron_density_of_states_mass_mₑ": 0.74, "effective_density_of_conduction_states_at_300_K_per_cm3": 1.6e+19, "conduction_bottom_at": "Γ", "distance_to_the_next_conduction_band_eV": 0.59, "hole_mass_mₑ": "over 50", "hole_masses_by_direction_mₑ": {"along b": 39, "at 5° from a": "over 50", "at 5° from the normal to the ab plane": "over 50"}, "hole_density_of_states_mass_mₑ": 28, "effective_density_of_valence_states_at_300_K_per_cm3": 3.7e+21, "valence_top_at": "near k = (0.07, 0, 0.43)", "distance_to_the_next_valence_band_eV": 0.0}, "structure": {"cell": {"a": 8.239, "b": 14.244, "c": 11.358, "beta": 93.24}, "sites": [["K", "4a", 0, 0, 0], ["K", "4e", 0, 0.3319, 0.25], ["B", "8f", 0.0329, 0.3298, 0.901], ["B", "8f", 0.0707, 0.2285, 0.8131], ["B", "8f", 0.0709, 0.4307, 0.8124], ["B", "8f", 0.1326, 0.2669, 0.672], ["B", "8f", 0.1332, 0.3921, 0.6713], ["B", "8f", 0.1969, 0.3298, 0.8031], ["F", "8f", 0.0615, 0.3312, 0.0213], ["F", "8f", 0.1217, 0.1429, 0.8595], ["F", "8f", 0.135, 0.487, 0.3604], ["F", "8f", 0.1411, 0.1654, 0.1565], ["F", "8f", 0.2393, 0.2119, 0.6127], ["F", "8f", 0.2454, 0.4436, 0.6128]], "relaxed_in": "r²SCAN", "starting_structure": "a calculated one from the Materials Project"}, "ground_state": {"method": "r²SCAN", "program": "dft", "energy_above_hull_meV_per_atom": 105, "magnetic_order": "none"}, "notes_on_the_results": {"notes": ["Holes, whose edge lies at a point near k = (0.07, 0, 0.43): 39.4 mₑ along b, 65 at 5° from a and 85 at 5° from the normal to the ab plane, with a harmonic mean of 57. Their density-of-states mass, with all bands and valleys, is 28.0 mₑ. At the edge's own wavevector, the next band lies 0.01 eV lower. Among the states within 0.1 eV of the edge, that vertical distance falls to zero.", "HSE06 puts the valence top at zone-boundary point k = (0.5, 0.5, 0), so the holes' masses may differ from these."]}, "run_times": {"this_property": ["r²SCAN single point with band energies, 7 runs (52 atoms, 18 k-points): from 9 s (bands at 1 k-point) to 63 s (bands at 320 k-points) on 16 vCPUs (AMD EPYC), summing to 4.0 min.", "BoltzTraP2, band interpolation and Boltzmann transport (52 atoms, 10 bands, 315 irreducible k-points): 11 s on 4 vCPUs (AMD EPYC).", "Together these used 64 vCPU-minutes."]}}